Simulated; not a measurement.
{"formula": "Hf3N4", "space_group": "I-43d", "property": "the elastic constants, and the bulk, shear and Young's moduli", "method": {"name": "small strains, starting from the crystal as relaxed in revTPSS", "program": "VASP 6.6.1", "run_in": "revTPSS", "as_run": ["VASP strained the relaxed crystal, in revTPSS."], "in_general": "The cell is strained slightly along each independent direction, its atoms are relaxed, and the elastic constants are read from the stresses, in the ground state's own method and magnetic order. The moduli are Hill's means for a dense polycrystal at 0 K. They say how a perfect crystal gives at first, and nothing of when it yields or breaks. Our DFT code, VASP or ABINIT gives the forces and stresses, and our own scripts fit the constants to them. Outside our DFT code they also relax the atoms, and they correct VASP's stress for its cutoff."}, "notes": ["VASP strained the relaxed crystal, in revTPSS."], "structure": {"cell": {"a": 6.679}, "sites": [["Hf", "12a", 0.375, 0, 0.25], ["N", "16c", 0.0704, 0.0704, 0.0704]], "relaxed_in": "revTPSS", "starting_structure": "a measured one from the Crystallography Open Database"}, "values": {"bulk_modulus_in_GPa": 259, "shear_modulus_in_GPa": 155, "Young's_modulus_in_GPa": 388}, "notes_on_the_results": {"notes": ["Elastic constants in GPa (atoms relaxed under strains of about 1%): C₁₁ = 473, C₁₂ = 152, C₄₄ = 151.", "A polycrystal, by Hill's mean: bulk modulus 259 GPa, shear modulus 155 GPa, Young's modulus 388 GPa, Poisson's ratio 0.25."]}, "run_times": {"this_calculation": ["The learned potential PET-OMat, finite-difference Hessian to precondition DFT's relaxation, 3 runs (14 atoms): 6 to 11 s each on 4 vCPUs, summing to 27 s.", "VASP, revTPSS relaxation in a fixed cell for the elastic constants, 2 runs (14 atoms, 5×5×5 k-mesh): 4.1 min (3 steps) and 5.0 min (4 steps) on 16 vCPUs (AMD EPYC).", "VASP, revTPSS relaxation in a fixed cell for the elastic constants (14 atoms, 5×5×5 k-mesh, 2 steps): 2.9 min on 4 vCPUs (AMD EPYC).", "Together these used 2.7 vCPU-hours."]}}